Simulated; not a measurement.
{"material": "amorphous B₀.₉Sc₀.₁O₁.₂₉N₀.₁₄ on 4H-SiC", "family": "amorphous insulators on GaN and silicon carbide", "design": {"channel": "4H-SiC", "host": "B", "guest": "Sc", "share": 0.1, "nitrogen": 0.1}, "what": "one periodic stack of amorphous B₀.₉Sc₀.₁O₁.₂₉N₀.₁₄ and 4H-SiC(0001), with two interfaces", "formula": "Sc5B45C120H24N8O75Si120", "method": "Quenched from the melt with the learned potential PET-MAD, and partly relaxed in r²SCAN with the channel's inner planes held. The barriers use this stack's line-up, HSE06 edges for the channel, and dielectric-dependent PBE0 edges for the vibrating glass. The channel is two mirrored halves, whose backs are capped with hydrogen and face each other across a gap.", "check_against_measurements": {"summary": "Barriers for holes were compared with 18 photoemission values from three groups, mostly of simple oxides on GaN. A change of insulator within one group's values was 0.63 eV off, against 1.03 eV for predicting no change, but among the metal oxides alone it was hardly better than predicting no change. Barriers for electrons failed the same check (1.6 eV off, no better than no change), and oxynitrides, the interface's own dipole and the other properties are unchecked.", "properties": {"barrier for holes": {"bar": "missed, with an error in a change of 0.63 eV, where 0.5 was allowed and predicting no change gives 1.03", "least_change_taken_as_resolved": "0.65 eV"}}, "failed": {"barrier for electrons": "an error in a change of 1.63 eV, against a bar of 0.50 and 1.60 for predicting no change"}}, "known_limit": "Against 12 measured cases on GaN and SiC, ten of this method's conduction edges were within about 0.8 eV, as often high as low. MgO's was about 3 eV too low, and that of an oxide of Al and Ti 1.5 eV too high. So a change in the barrier for electrons between insulators was no better than predicting none.", "caveats": ["By our own rule, a cell is partly crystallised if its cations' strongest Bragg peak is over half a perfect crystal's. Glassy ones have 0.15 to 0.4 of it, and some lie between.", "The hybrid's gaps of these glasses can miss those of real films by about 2 eV either way. Silica's is 9.9 eV against a measured 8.9 (Afanas'ev and Stesmans, 2000), and MgO's barriers on GaN are 2.3 eV for holes and 0.1 for electrons, against a measured 1.2 and 2.8 (Supardan and colleagues, 2019)."], "quench_ps": 13.8, "partly_crystallised": false, "strongest_bragg_peak_of_the_cations": 0.159, "barriers_ev": {"electrons": 2.633, "holes": 2.925}, "r2scan_gap_at_one_k_point_ev": 2.621, "largest_force_left_ev_angstrom": 0.079, "structure_from_learned_potential": {"lattice_angstrom": [[9.228, 5.328, 0.0], [-9.228, 5.328, 0.0], [0.0, 0.0, 45.828]], "sites_fractional": [["Si", 0.0037, 0.505, 0.5965], ["Si", 0.1642, 0.8322, 0.5968], ["Si", 0.9922, 0.998, 0.5973], ["Si", 0.1641, 0.3296, 0.598], ["Si", 0.3377, 0.6781, 0.599], ["Si", 0.3233, 0.1563, 0.5997], ["Si", 0.5011, 0.5005, 0.5982], ["Si", 0.6698, 0.8378, 0.5965], ["Si", 0.4987, 0.9987, 0.5949], ["Si", 0.6535, 0.3193, 0.5987], ["Si", 0.8233, 0.6597, 0.5982], ["Si", 0.8326, 0.1755, 0.5971], ["C", 0.1693, 0.6692, 0.5832], ["C", 0.3302, 0.9971, 0.583], ["C", 0.1614, 0.1631, 0.5844], ["C", 0.3323, 0.5025, 0.5871], ["C", 0.5026, 0.8338, 0.5831], ["C", 0.4926, 0.329, 0.5853], ["C", 0.6643, 0.6673, 0.5835], ["C", 0.8321, 0.0062, 0.5836], ["C", 0.6649, 0.1656, 0.5827], ["C", 0.827, 0.4936, 0.5859], ["C", 0.9933, 0.8295, 0.5852], ["C", 0.002, 0.3366, 0.5839], ["Si", 0.1679, 0.6674, 0.5426], ["Si", 0.3325, 0.9997, 0.5426], ["Si", 0.1658, 0.1659, 0.5432], ["Si", 0.3331, 0.5007, 0.544], ["Si", 0.5003, 0.833, 0.5425], ["Si", 0.4985, 0.3321, 0.5437], ["Si", 0.6663, 0.6667, 0.5427], ["Si", 0.8331, 0.0016, 0.5426], ["Si", 0.6665, 0.1668, 0.5423], ["Si", 0.8316, 0.4984, 0.5436], ["Si", 0.9986, 0.8326, 0.5433], ["Si", 0.0005, 0.3337, 0.5428], ["C", 0.1667, 0.5, 0.5294], ["C", 0.3333, 0.8333, 0.5294], ["C", 0.1667, 1.0, 0.5294], ["C", 0.3333, 0.3333, 0.5294], ["C", 0.5, 0.6667, 0.5294], ["C", 0.5, 0.1667, 0.5294], ["C", 0.6667, 0.5, 0.5294], ["C", 0.8333, 0.8333, 0.5294], ["C", 0.6667, 1.0, 0.5294], ["C", 0.8333, 0.3333, 0.5294], ["C", 0.0, 0.6667, 0.5294], ["C", 0.0, 0.1667, 0.5294], ["Si", 0.1667, 0.5, 0.4881], ["Si", 0.3333, 0.8333, 0.4881], ["Si", 0.1667, 1.0, 0.4881], ["Si", 0.3333, 0.3333, 0.4881], ["Si", 0.5, 0.6667, 0.4881], ["Si", 0.5, 0.1667, 0.4881], ["Si", 0.6667, 0.5, 0.4881], ["Si", 0.8333, 0.8333, 0.4881], ["Si", 0.6667, 1.0, 0.4881], ["Si", 0.8333, 0.3333, 0.4881], ["Si", 0.0, 0.6667, 0.4881], ["Si", 0.0, 0.1667, 0.4881], ["C", 0.1667, 0.6667, 0.4743], ["C", 0.3333, 0.0, 0.4743], ["C", 0.1667, 0.1667, 0.4743], ["C", 0.3333, 0.5, 0.4743], ["C", 0.5, 0.8333, 0.4743], ["C", 0.5, 0.3333, 0.4743], ["C", 0.6667, 0.6667, 0.4743], ["C", 0.8333, 0.0, 0.4743], ["C", 0.6667, 0.1667, 0.4743], ["C", 0.8333, 0.5, 0.4743], ["C", 0.0, 0.8333, 0.4743], ["C", 0.0, 0.3333, 0.4743], ["Si", 0.1667, 0.6667, 0.4331], ["Si", 0.3333, 0.0, 0.4331], ["Si", 0.1667, 0.1667, 0.4331], ["Si", 0.3333, 0.5, 0.4331], ["Si", 0.5, 0.8333, 0.4331], ["Si", 0.5, 0.3333, 0.4331], ["Si", 0.6667, 0.6667, 0.4331], ["Si", 0.8333, 0.0, 0.4331], ["Si", 0.6667, 0.1667, 0.4331], ["Si", 0.8333, 0.5, 0.4331], ["Si", 0.0, 0.8333, 0.4331], ["Si", 0.0, 0.3333, 0.4331], ["C", 1.0, 0.5, 0.4195], ["C", 0.1667, 0.8333, 0.4195], ["C", 0.0, 0.0, 0.4195], ["C", 0.1667, 0.3333, 0.4195], ["C", 0.3333, 0.6667, 0.4195], ["C", 0.3333, 0.1667, 0.4195], ["C", 0.5, 0.5, 0.4195], ["C", 0.6667, 0.8333, 0.4195], ["C", 0.5, 1.0, 0.4195], ["C", 0.6667, 0.3333, 0.4195], ["C", 0.8333, 0.6667, 0.4195], ["C", 0.8333, 0.1667, 0.4195], ["Si", 1.0, 0.5, 0.3782], ["Si", 0.1667, 0.8333, 0.3782], ["Si", 0.0, 0.0, 0.3782], ["Si", 0.1667, 0.3333, 0.3782], ["Si", 0.3333, 0.6667, 0.3782], ["Si", 0.3333, 0.1667, 0.3782], ["Si", 0.5, 0.5, 0.3782], ["Si", 0.6667, 0.8333, 0.3782], ["Si", 0.5, 1.0, 0.3782], ["Si", 0.6667, 0.3333, 0.3782], ["Si", 0.8333, 0.6667, 0.3782], ["Si", 0.8333, 0.1667, 0.3782], ["C", 0.1667, 0.6667, 0.3645], ["C", 0.3333, 0.0, 0.3645], ["C", 0.1667, 0.1667, 0.3645], ["C", 0.3333, 0.5, 0.3645], ["C", 0.5, 0.8333, 0.3645], ["C", 0.5, 0.3333, 0.3645], ["C", 0.6667, 0.6667, 0.3645], ["C", 0.8333, 0.0, 0.3645], ["C", 0.6667, 0.1667, 0.3645], ["C", 0.8333, 0.5, 0.3645], ["C", 0.0, 0.8333, 0.3645], ["C", 0.0, 0.3333, 0.3645], ["H", 0.1667, 0.6667, 0.3411], ["H", 0.3333, 0.0, 0.3411], ["H", 0.1667, 0.1667, 0.3411], ["H", 0.3333, 0.5, 0.3411], ["H", 0.5, 0.8333, 0.3411], ["H", 0.5, 0.3333, 0.3411], ["H", 0.6667, 0.6667, 0.3411], ["H", 0.8333, 0.0, 0.3411], ["H", 0.6667, 0.1667, 0.3411], ["H", 0.8333, 0.5, 0.3411], ["H", 0.0, 0.8333, 0.3411], ["H", 0.0, 0.3333, 0.3411], ["Si", 0.9986, 0.4995, 0.0013], ["Si", 0.1681, 0.8309, 0.9992], ["Si", 0.9934, 0.9919, 0.9991], ["Si", 0.1684, 0.3317, 0.0], ["Si", 0.3376, 0.6791, 0.0007], ["Si", 0.3279, 0.1681, 0.9993], ["Si", 0.5014, 0.499, 0.0006], ["Si", 0.6587, 0.8302, 0.0011], ["Si", 0.5083, 0.0062, 0.0009], ["Si", 0.6652, 0.3365, 0.9998], ["Si", 0.8341, 0.6711, 0.9983], ["Si", 0.8297, 0.1676, 0.0009], ["C", 0.1658, 0.6656, 0.014], ["C", 0.3343, 0.0018, 0.0116], ["C", 0.1604, 0.1623, 0.0137], ["C", 0.334, 0.5044, 0.0125], ["C", 0.5003, 0.8375, 0.0161], ["C", 0.4962, 0.3313, 0.0139], ["C", 0.6665, 0.6672, 0.0139], ["C", 0.8298, 0.9983, 0.0128], ["C", 0.6681, 0.1729, 0.015], ["C", 0.8334, 0.5034, 0.0132], ["C", 0.0023, 0.8325, 0.0133], ["C", 0.0011, 0.3332, 0.013], ["Si", 0.1665, 0.6666, 0.0552], ["Si", 0.3333, 0.0005, 0.0542], ["Si", 0.1652, 0.1653, 0.0548], ["Si", 0.3337, 0.5011, 0.0545], ["Si", 0.5002, 0.8339, 0.056], ["Si", 0.4992, 0.3326, 0.0549], ["Si", 0.6669, 0.6668, 0.0549], ["Si", 0.8327, 0.9995, 0.0546], ["Si", 0.6666, 0.1677, 0.0554], ["Si", 0.8333, 0.501, 0.0547], ["Si", 0.0006, 0.8331, 0.0546], ["Si", 0.0003, 0.3332, 0.0549], ["C", 0.1667, 0.5, 0.0686], ["C", 0.3333, 0.8333, 0.0686], ["C", 0.1667, 1.0, 0.0686], ["C", 0.3333, 0.3333, 0.0686], ["C", 0.5, 0.6667, 0.0686], ["C", 0.5, 0.1667, 0.0686], ["C", 0.6667, 0.5, 0.0686], ["C", 0.8333, 0.8333, 0.0686], ["C", 0.6667, 1.0, 0.0686], ["C", 0.8333, 0.3333, 0.0686], ["C", 0.0, 0.6667, 0.0686], ["C", 0.0, 0.1667, 0.0686], ["Si", 0.1667, 0.5, 0.1099], ["Si", 0.3333, 0.8333, 0.1099], ["Si", 0.1667, 1.0, 0.1099], ["Si", 0.3333, 0.3333, 0.1099], ["Si", 0.5, 0.6667, 0.1099], ["Si", 0.5, 0.1667, 0.1099], ["Si", 0.6667, 0.5, 0.1099], ["Si", 0.8333, 0.8333, 0.1099], ["Si", 0.6667, 1.0, 0.1099], ["Si", 0.8333, 0.3333, 0.1099], ["Si", 0.0, 0.6667, 0.1099], ["Si", 0.0, 0.1667, 0.1099], ["C", 0.1667, 0.6667, 0.1236], ["C", 0.3333, 0.0, 0.1236], ["C", 0.1667, 0.1667, 0.1236], ["C", 0.3333, 0.5, 0.1236], ["C", 0.5, 0.8333, 0.1236], ["C", 0.5, 0.3333, 0.1236], ["C", 0.6667, 0.6667, 0.1236], ["C", 0.8333, 0.0, 0.1236], ["C", 0.6667, 0.1667, 0.1236], ["C", 0.8333, 0.5, 0.1236], ["C", 0.0, 0.8333, 0.1236], ["C", 0.0, 0.3333, 0.1236], ["Si", 0.1667, 0.6667, 0.1648], ["Si", 0.3333, 0.0, 0.1648], ["Si", 0.1667, 0.1667, 0.1648], ["Si", 0.3333, 0.5, 0.1648], ["Si", 0.5, 0.8333, 0.1648], ["Si", 0.5, 0.3333, 0.1648], ["Si", 0.6667, 0.6667, 0.1648], ["Si", 0.8333, 0.0, 0.1648], ["Si", 0.6667, 0.1667, 0.1648], ["Si", 0.8333, 0.5, 0.1648], ["Si", 0.0, 0.8333, 0.1648], ["Si", 0.0, 0.3333, 0.1648], ["C", 1.0, 0.5, 0.1784], ["C", 0.1667, 0.8333, 0.1784], ["C", 0.0, 0.0, 0.1784], ["C", 0.1667, 0.3333, 0.1784], ["C", 0.3333, 0.6667, 0.1784], ["C", 0.3333, 0.1667, 0.1784], ["C", 0.5, 0.5, 0.1784], ["C", 0.6667, 0.8333, 0.1784], ["C", 0.5, 1.0, 0.1784], ["C", 0.6667, 0.3333, 0.1784], ["C", 0.8333, 0.6667, 0.1784], ["C", 0.8333, 0.1667, 0.1784], ["Si", 1.0, 0.5, 0.2198], ["Si", 0.1667, 0.8333, 0.2198], ["Si", 0.0, 0.0, 0.2198], ["Si", 0.1667, 0.3333, 0.2198], ["Si", 0.3333, 0.6667, 0.2198], ["Si", 0.3333, 0.1667, 0.2198], ["Si", 0.5, 0.5, 0.2198], ["Si", 0.6667, 0.8333, 0.2198], ["Si", 0.5, 1.0, 0.2198], ["Si", 0.6667, 0.3333, 0.2198], ["Si", 0.8333, 0.6667, 0.2198], ["Si", 0.8333, 0.1667, 0.2198], ["C", 0.1667, 0.6667, 0.2335], ["C", 0.3333, 0.0, 0.2335], ["C", 0.1667, 0.1667, 0.2335], ["C", 0.3333, 0.5, 0.2335], ["C", 0.5, 0.8333, 0.2335], ["C", 0.5, 0.3333, 0.2335], ["C", 0.6667, 0.6667, 0.2335], ["C", 0.8333, 0.0, 0.2335], ["C", 0.6667, 0.1667, 0.2335], ["C", 0.8333, 0.5, 0.2335], ["C", 0.0, 0.8333, 0.2335], ["C", 0.0, 0.3333, 0.2335], ["H", 0.1667, 0.6667, 0.2569], ["H", 0.3333, 0.0, 0.2569], ["H", 0.1667, 0.1667, 0.2569], ["H", 0.3333, 0.5, 0.2569], ["H", 0.5, 0.8333, 0.2569], ["H", 0.5, 0.3333, 0.2569], ["H", 0.6667, 0.6667, 0.2569], ["H", 0.8333, 0.0, 0.2569], ["H", 0.6667, 0.1667, 0.2569], ["H", 0.8333, 0.5, 0.2569], ["H", 0.0, 0.8333, 0.2569], ["H", 0.0, 0.3333, 0.2569], ["B", 0.9942, 0.2583, 0.8738], ["O", 0.1032, 0.751, 0.7394], ["O", 0.8147, 0.1749, 0.9654], ["O", 0.6206, 0.8157, 0.9654], ["B", 0.4864, 0.6003, 0.8006], ["B", 0.2334, 0.2403, 0.9496], ["B", 0.5175, 0.8662, 0.9539], ["O", 0.7908, 0.6391, 0.6341], ["O", 0.2631, 0.4989, 0.7456], ["B", 0.2783, 0.2871, 0.6925], ["N", 0.5019, 0.9992, 0.6321], ["O", 0.3768, 0.3528, 0.8822], ["O", 0.563, 0.1319, 0.6772], ["O", 0.5688, 0.0056, 0.7187], ["O", 0.2462, 0.6782, 0.8723], ["Sc", 0.3282, 0.039, 0.8353], ["O", 0.7841, 0.996, 0.7193], ["B", 0.3741, 0.7917, 0.8616], ["B", 0.2928, 0.1423, 0.7542], ["B", 0.5807, 0.8945, 0.8947], ["O", 0.3541, 0.5771, 0.7927], ["O", 0.2503, 0.0042, 0.7451], ["O", 0.9004, 0.9521, 0.8291], ["O", 0.5689, 0.5625, 0.7825], ["O", 0.1989, 0.6928, 0.9215], ["O", 0.5961, 0.3519, 0.8891], ["O", 0.9677, 0.1061, 0.7865], ["O", 0.7536, 0.7753, 0.8719], ["O", 0.6194, 0.2722, 0.6337], ["B", 0.8933, 0.8292, 0.9479], ["O", 0.3225, 0.5623, 0.9064], ["O", 0.156, 0.312, 0.6339], ["O", 0.828, 0.9039, 0.6766], ["O", 0.5424, 0.6611, 0.8266], ["B", 0.2546, 0.6387, 0.9006], ["O", 0.9055, 0.3971, 0.6716], ["O", 0.249, 0.3927, 0.7005], ["O", 0.3888, 0.8966, 0.8451], ["O", 0.0056, 0.4973, 0.9643], ["O", 0.5059, 0.4926, 0.965], ["B", 0.4707, 0.3455, 0.7266], ["O", 0.802, 0.8491, 0.7858], ["N", 0.9523, 0.473, 0.7397], ["O", 0.658, 0.7413, 0.7116], ["O", 0.1414, 0.9307, 0.6734], ["B", 0.0587, 0.7765, 0.8109], ["O", 0.6544, 0.5663, 0.6781], ["O", 0.503, 0.7935, 0.8729], ["O", 0.138, 0.3008, 0.877], ["O", 0.1457, 0.35, 0.7871], ["B", 0.9858, 0.5334, 0.6591], ["O", 0.1735, 0.8068, 0.9633], ["O", 0.1545, 0.071, 0.835], ["O", 0.1991, 0.1794, 0.7661], ["B", 0.9039, 0.2806, 0.6577], ["O", 0.7009, 0.0177, 0.8864], ["N", 0.546, 0.0093, 0.9642], ["N", 0.8316, 0.6874, 0.9611], ["O", 0.8723, 0.8417, 0.9186], ["B", 0.715, 0.0733, 0.725], ["O", 0.3629, 0.727, 0.6341], ["Sc", 0.7542, 0.7174, 0.8302], ["B", 0.1773, 0.3993, 0.7251], ["N", 0.2933, 0.1193, 0.6348], ["B", 0.6335, 0.5722, 0.7563], ["B", 0.871, 0.8608, 0.8894], ["B", 0.6579, 0.5752, 0.6485], ["B", 0.1179, 0.8825, 0.7474], ["O", 0.395, 0.2809, 0.7007], ["O", 0.7283, 0.1889, 0.8104], ["O", 0.1824, 0.3204, 0.9642], ["B", 0.9215, 0.33, 0.7348], ["B", 0.0964, 0.2339, 0.6583], ["O", 0.6464, 0.5207, 0.8514], ["B", 0.4453, 0.2662, 0.8831], ["B", 0.6553, 0.4069, 0.8613], ["O", 0.7822, 0.6654, 0.7538], ["N", 0.359, 0.7291, 0.9633], ["O", 0.4995, 0.1853, 0.8137], ["Sc", 0.465, 0.6204, 0.9397], ["O", 0.9974, 0.9682, 0.8764], ["O", 0.1744, 0.1763, 0.6744], ["O", 0.9255, 0.694, 0.8165], ["B", 0.2097, 0.0615, 0.6582], ["B", 0.6346, 0.2364, 0.8222], ["O", 0.5899, 0.5936, 0.9128], ["O", 0.0006, 0.8911, 0.7568], ["B", 0.8254, 0.9118, 0.6474], ["B", 0.6269, 0.6025, 0.7045], ["B", 0.432, 0.8622, 0.6476], ["O", 0.6864, 0.16, 0.9231], ["O", 0.3824, 0.1308, 0.8754], ["B", 0.8983, 0.9796, 0.8], ["O", 0.2151, 0.2271, 0.9203], ["N", 0.9368, 0.24, 0.8458], ["B", 0.1069, 0.2114, 0.7804], ["O", 0.7048, 0.3364, 0.8443], ["O", 0.4365, 0.8698, 0.6776], ["B", 0.0211, 0.6104, 0.7395], ["O", 0.9586, 0.9849, 0.6332], ["O", 0.3047, 0.1793, 0.9636], ["N", 0.5697, 0.4979, 0.7288], ["O", 0.6949, 0.8503, 0.6326], ["B", 0.2353, 0.2922, 0.8939], ["O", 0.5269, 0.8483, 0.9223], ["O", 0.0346, 0.3039, 0.7284], ["O", 0.668, 0.3467, 0.9647], ["B", 0.6825, 0.1244, 0.9516], ["B", 0.5183, 0.0021, 0.6914], ["B", 0.7701, 0.1439, 0.9027], ["O", 0.9718, 0.9612, 0.9635], ["B", 0.5578, 0.1373, 0.6473], ["B", 0.7516, 0.8786, 0.702], ["O", 0.9122, 0.2401, 0.8988], ["B", 0.2412, 0.7425, 0.9493], ["O", 0.4328, 0.2532, 0.7496], ["O", 0.1872, 0.8623, 0.8044], ["Sc", 0.5173, 0.5946, 0.8742], ["B", 0.2532, 0.4745, 0.7749], ["B", 0.0276, 0.0074, 0.8476], ["O", 0.5284, 0.5146, 0.6339], ["Sc", 0.6813, 0.4976, 0.9359], ["B", 0.8613, 0.7996, 0.7648], ["O", 0.8357, 0.2124, 0.6324], ["O", 0.0291, 0.6646, 0.6728], ["O", 0.8703, 0.5018, 0.9193], ["O", 0.0273, 0.5262, 0.6313], ["B", 0.836, 0.217, 0.8281], ["O", 0.1506, 0.8104, 0.6317], ["O", 0.7839, 0.2117, 0.7351], ["B", 0.1062, 0.8013, 0.6597], ["O", 0.9783, 0.2215, 0.6713], ["B", 0.937, 0.4999, 0.9414]]}, "structure_after_r2scan": {"lattice_angstrom": [[9.228, 5.328, 0.0], [-9.228, 5.328, 0.0], [0.0, 0.0, 45.828]], "sites_fractional": [["Si", 0.005, 0.505, 0.5967], ["Si", 0.1649, 0.8319, 0.5968], ["Si", 0.9935, 0.9977, 0.5974], ["Si", 0.1665, 0.3302, 0.5986], ["Si", 0.3388, 0.678, 0.599], ["Si", 0.3258, 0.157, 0.5999], ["Si", 0.5028, 0.5007, 0.5983], ["Si", 0.671, 0.8374, 0.5965], ["Si", 0.4995, 0.9988, 0.5951], ["Si", 0.656, 0.3198, 0.5988], ["Si", 0.8251, 0.6598, 0.598], ["Si", 0.8348, 0.1752, 0.5977], ["C", 0.17, 0.6691, 0.5832], ["C", 0.3312, 0.9972, 0.5831], ["C", 0.1629, 0.1634, 0.5847], ["C", 0.3338, 0.5027, 0.5873], ["C", 0.5039, 0.834, 0.5832], ["C", 0.495, 0.3296, 0.5854], ["C", 0.6657, 0.6674, 0.5834], ["C", 0.8335, 0.0062, 0.5837], ["C", 0.667, 0.1657, 0.5829], ["C", 0.8289, 0.4938, 0.5859], ["C", 0.9946, 0.8297, 0.5851], ["C", 0.0036, 0.3366, 0.5844], ["Si", 0.1681, 0.6673, 0.5427], ["Si", 0.3327, 0.9995, 0.5427], ["Si", 0.1659, 0.1658, 0.5434], ["Si", 0.3333, 0.5007, 0.544], ["Si", 0.5006, 0.833, 0.5425], ["Si", 0.4988, 0.3321, 0.5438], ["Si", 0.6664, 0.6667, 0.5427], ["Si", 0.8333, 0.0018, 0.5428], ["Si", 0.667, 0.1667, 0.5425], ["Si", 0.8318, 0.4983, 0.5436], ["Si", 0.9988, 0.8326, 0.5433], ["Si", 0.0008, 0.3335, 0.5431], ["C", 0.1667, 0.5, 0.5294], ["C", 0.3333, 0.8333, 0.5294], ["C", 0.1667, 1.0, 0.5294], ["C", 0.3333, 0.3333, 0.5294], ["C", 0.5, 0.6667, 0.5294], ["C", 0.5, 0.1667, 0.5294], ["C", 0.6667, 0.5, 0.5294], ["C", 0.8333, 0.8333, 0.5294], ["C", 0.6667, 1.0, 0.5294], ["C", 0.8333, 0.3333, 0.5294], ["C", 0.0, 0.6667, 0.5294], ["C", 0.0, 0.1667, 0.5294], ["Si", 0.1667, 0.5, 0.4881], ["Si", 0.3333, 0.8333, 0.4881], ["Si", 0.1667, 1.0, 0.4881], ["Si", 0.3333, 0.3333, 0.4881], ["Si", 0.5, 0.6667, 0.4881], ["Si", 0.5, 0.1667, 0.4881], ["Si", 0.6667, 0.5, 0.4881], ["Si", 0.8333, 0.8333, 0.4881], ["Si", 0.6667, 1.0, 0.4881], ["Si", 0.8333, 0.3333, 0.4881], ["Si", 0.0, 0.6667, 0.4881], ["Si", 0.0, 0.1667, 0.4881], ["C", 0.1667, 0.6667, 0.4743], ["C", 0.3333, 0.0, 0.4743], ["C", 0.1667, 0.1667, 0.4743], ["C", 0.3333, 0.5, 0.4743], ["C", 0.5, 0.8333, 0.4743], ["C", 0.5, 0.3333, 0.4743], ["C", 0.6667, 0.6667, 0.4743], ["C", 0.8333, 0.0, 0.4743], ["C", 0.6667, 0.1667, 0.4743], ["C", 0.8333, 0.5, 0.4743], ["C", 0.0, 0.8333, 0.4743], ["C", 0.0, 0.3333, 0.4743], ["Si", 0.1667, 0.6667, 0.4331], ["Si", 0.3333, 0.0, 0.4331], ["Si", 0.1667, 0.1667, 0.4331], ["Si", 0.3333, 0.5, 0.4331], ["Si", 0.5, 0.8333, 0.4331], ["Si", 0.5, 0.3333, 0.4331], ["Si", 0.6667, 0.6667, 0.4331], ["Si", 0.8333, 0.0, 0.4331], ["Si", 0.6667, 0.1667, 0.4331], ["Si", 0.8333, 0.5, 0.4331], ["Si", 0.0, 0.8333, 0.4331], ["Si", 0.0, 0.3333, 0.4331], ["C", 1.0, 0.5, 0.4195], ["C", 0.1667, 0.8333, 0.4195], ["C", 0.0, 0.0, 0.4195], ["C", 0.1667, 0.3333, 0.4195], ["C", 0.3333, 0.6667, 0.4195], ["C", 0.3333, 0.1667, 0.4195], ["C", 0.5, 0.5, 0.4195], ["C", 0.6667, 0.8333, 0.4195], ["C", 0.5, 1.0, 0.4195], ["C", 0.6667, 0.3333, 0.4195], ["C", 0.8333, 0.6667, 0.4195], ["C", 0.8333, 0.1667, 0.4195], ["Si", 1.0, 0.5, 0.3782], ["Si", 0.1667, 0.8333, 0.3782], ["Si", 0.0, 0.0, 0.3782], ["Si", 0.1667, 0.3333, 0.3782], ["Si", 0.3333, 0.6667, 0.3782], ["Si", 0.3333, 0.1667, 0.3782], ["Si", 0.5, 0.5, 0.3782], ["Si", 0.6667, 0.8333, 0.3782], ["Si", 0.5, 1.0, 0.3782], ["Si", 0.6667, 0.3333, 0.3782], ["Si", 0.8333, 0.6667, 0.3782], ["Si", 0.8333, 0.1667, 0.3782], ["C", 0.1667, 0.6667, 0.3645], ["C", 0.3333, 0.0, 0.3645], ["C", 0.1667, 0.1667, 0.3645], ["C", 0.3333, 0.5, 0.3645], ["C", 0.5, 0.8333, 0.3645], ["C", 0.5, 0.3333, 0.3645], ["C", 0.6667, 0.6667, 0.3645], ["C", 0.8333, 0.0, 0.3645], ["C", 0.6667, 0.1667, 0.3645], ["C", 0.8333, 0.5, 0.3645], ["C", 0.0, 0.8333, 0.3645], ["C", 0.0, 0.3333, 0.3645], ["H", 0.1667, 0.6667, 0.3411], ["H", 0.3333, 0.0, 0.3411], ["H", 0.1667, 0.1667, 0.3411], ["H", 0.3333, 0.5, 0.3411], ["H", 0.5, 0.8333, 0.3411], ["H", 0.5, 0.3333, 0.3411], ["H", 0.6667, 0.6667, 0.3411], ["H", 0.8333, 0.0, 0.3411], ["H", 0.6667, 0.1667, 0.3411], ["H", 0.8333, 0.5, 0.3411], ["H", 0.0, 0.8333, 0.3411], ["H", 0.0, 0.3333, 0.3411], ["Si", 0.0, 0.4991, 0.0014], ["Si", 0.1689, 0.8312, 0.9996], ["Si", 0.9946, 0.9913, 0.9994], ["Si", 0.1695, 0.3309, 0.0001], ["Si", 0.3376, 0.6782, 0.0008], ["Si", 0.3291, 0.1671, 0.9996], ["Si", 0.5025, 0.4982, 0.0005], ["Si", 0.6589, 0.8282, 0.001], ["Si", 0.5103, 0.0052, 0.0002], ["Si", 0.6666, 0.3354, 0.9998], ["Si", 0.836, 0.6705, 0.9993], ["Si", 0.8314, 0.1671, 0.001], ["C", 0.1661, 0.6653, 0.0142], ["C", 0.3362, 0.0015, 0.0116], ["C", 0.1614, 0.1616, 0.0139], ["C", 0.335, 0.5037, 0.0123], ["C", 0.5011, 0.8368, 0.016], ["C", 0.4975, 0.3307, 0.0139], ["C", 0.6673, 0.6661, 0.014], ["C", 0.8304, 0.9974, 0.0127], ["C", 0.6692, 0.1719, 0.0148], ["C", 0.8347, 0.502, 0.0134], ["C", 0.0038, 0.8329, 0.0139], ["C", 0.0024, 0.3327, 0.013], ["Si", 0.1665, 0.6664, 0.0552], ["Si", 0.334, 0.0005, 0.0542], ["Si", 0.1652, 0.1651, 0.0548], ["Si", 0.3338, 0.5011, 0.0545], ["Si", 0.5002, 0.8339, 0.0559], ["Si", 0.4995, 0.3324, 0.0549], ["Si", 0.6668, 0.6665, 0.0549], ["Si", 0.8325, 0.9991, 0.0546], ["Si", 0.6666, 0.1675, 0.0552], ["Si", 0.8335, 0.5006, 0.0547], ["Si", 0.0009, 0.8331, 0.0548], ["Si", 0.0005, 0.333, 0.0548], ["C", 0.1667, 0.5, 0.0686], ["C", 0.3333, 0.8333, 0.0686], ["C", 0.1667, 1.0, 0.0686], ["C", 0.3333, 0.3333, 0.0686], ["C", 0.5, 0.6667, 0.0686], ["C", 0.5, 0.1667, 0.0686], ["C", 0.6667, 0.5, 0.0686], ["C", 0.8333, 0.8333, 0.0686], ["C", 0.6667, 1.0, 0.0686], ["C", 0.8333, 0.3333, 0.0686], ["C", 0.0, 0.6667, 0.0686], ["C", 0.0, 0.1667, 0.0686], ["Si", 0.1667, 0.5, 0.1099], ["Si", 0.3333, 0.8333, 0.1099], ["Si", 0.1667, 1.0, 0.1099], ["Si", 0.3333, 0.3333, 0.1099], ["Si", 0.5, 0.6667, 0.1099], ["Si", 0.5, 0.1667, 0.1099], ["Si", 0.6667, 0.5, 0.1099], ["Si", 0.8333, 0.8333, 0.1099], ["Si", 0.6667, 1.0, 0.1099], ["Si", 0.8333, 0.3333, 0.1099], ["Si", 0.0, 0.6667, 0.1099], ["Si", 0.0, 0.1667, 0.1099], ["C", 0.1667, 0.6667, 0.1236], ["C", 0.3333, 0.0, 0.1236], ["C", 0.1667, 0.1667, 0.1236], ["C", 0.3333, 0.5, 0.1236], ["C", 0.5, 0.8333, 0.1236], ["C", 0.5, 0.3333, 0.1236], ["C", 0.6667, 0.6667, 0.1236], ["C", 0.8333, 0.0, 0.1236], ["C", 0.6667, 0.1667, 0.1236], ["C", 0.8333, 0.5, 0.1236], ["C", 0.0, 0.8333, 0.1236], ["C", 0.0, 0.3333, 0.1236], ["Si", 0.1667, 0.6667, 0.1648], ["Si", 0.3333, 0.0, 0.1648], ["Si", 0.1667, 0.1667, 0.1648], ["Si", 0.3333, 0.5, 0.1648], ["Si", 0.5, 0.8333, 0.1648], ["Si", 0.5, 0.3333, 0.1648], ["Si", 0.6667, 0.6667, 0.1648], ["Si", 0.8333, 0.0, 0.1648], ["Si", 0.6667, 0.1667, 0.1648], ["Si", 0.8333, 0.5, 0.1648], ["Si", 0.0, 0.8333, 0.1648], ["Si", 0.0, 0.3333, 0.1648], ["C", 1.0, 0.5, 0.1784], ["C", 0.1667, 0.8333, 0.1784], ["C", 0.0, 0.0, 0.1784], ["C", 0.1667, 0.3333, 0.1784], ["C", 0.3333, 0.6667, 0.1784], ["C", 0.3333, 0.1667, 0.1784], ["C", 0.5, 0.5, 0.1784], ["C", 0.6667, 0.8333, 0.1784], ["C", 0.5, 1.0, 0.1784], ["C", 0.6667, 0.3333, 0.1784], ["C", 0.8333, 0.6667, 0.1784], ["C", 0.8333, 0.1667, 0.1784], ["Si", 1.0, 0.5, 0.2198], ["Si", 0.1667, 0.8333, 0.2198], ["Si", 0.0, 0.0, 0.2198], ["Si", 0.1667, 0.3333, 0.2198], ["Si", 0.3333, 0.6667, 0.2198], ["Si", 0.3333, 0.1667, 0.2198], ["Si", 0.5, 0.5, 0.2198], ["Si", 0.6667, 0.8333, 0.2198], ["Si", 0.5, 1.0, 0.2198], ["Si", 0.6667, 0.3333, 0.2198], ["Si", 0.8333, 0.6667, 0.2198], ["Si", 0.8333, 0.1667, 0.2198], ["C", 0.1667, 0.6667, 0.2335], ["C", 0.3333, 0.0, 0.2335], ["C", 0.1667, 0.1667, 0.2335], ["C", 0.3333, 0.5, 0.2335], ["C", 0.5, 0.8333, 0.2335], ["C", 0.5, 0.3333, 0.2335], ["C", 0.6667, 0.6667, 0.2335], ["C", 0.8333, 0.0, 0.2335], ["C", 0.6667, 0.1667, 0.2335], ["C", 0.8333, 0.5, 0.2335], ["C", 0.0, 0.8333, 0.2335], ["C", 0.0, 0.3333, 0.2335], ["H", 0.1667, 0.6667, 0.2569], ["H", 0.3333, 0.0, 0.2569], ["H", 0.1667, 0.1667, 0.2569], ["H", 0.3333, 0.5, 0.2569], ["H", 0.5, 0.8333, 0.2569], ["H", 0.5, 0.3333, 0.2569], ["H", 0.6667, 0.6667, 0.2569], ["H", 0.8333, 0.0, 0.2569], ["H", 0.6667, 0.1667, 0.2569], ["H", 0.8333, 0.5, 0.2569], ["H", 0.0, 0.8333, 0.2569], ["H", 0.0, 0.3333, 0.2569], ["B", 0.0103, 0.228, 0.8727], ["O", 0.1713, 0.729, 0.7441], ["O", 0.8197, 0.1749, 0.9655], ["O", 0.6163, 0.8065, 0.9656], ["B", 0.5343, 0.5672, 0.8017], ["B", 0.2356, 0.2375, 0.9501], ["B", 0.5158, 0.8584, 0.9539], ["O", 0.7943, 0.6396, 0.634], ["O", 0.3007, 0.474, 0.7499], ["B", 0.2986, 0.2879, 0.6927], ["N", 0.5066, 0.9994, 0.6323], ["O", 0.3974, 0.3542, 0.8857], ["O", 0.5928, 0.1318, 0.677], ["O", 0.6141, 0.997, 0.7159], ["O", 0.2767, 0.6932, 0.8735], ["Sc", 0.3616, 0.0339, 0.8409], ["O", 0.8212, 0.9798, 0.7232], ["B", 0.4142, 0.7924, 0.8645], ["B", 0.3331, 0.1203, 0.7553], ["B", 0.6022, 0.8667, 0.8975], ["O", 0.3937, 0.526, 0.7974], ["O", 0.2985, 0.9818, 0.7478], ["O", 0.9418, 0.9123, 0.828], ["O", 0.6156, 0.5302, 0.7832], ["O", 0.2013, 0.7043, 0.9211], ["O", 0.6116, 0.3513, 0.8947], ["O", 0.9997, 0.0673, 0.7859], ["O", 0.7991, 0.7434, 0.8716], ["O", 0.6252, 0.2719, 0.6339], ["B", 0.9066, 0.8265, 0.9485], ["O", 0.2947, 0.544, 0.9105], ["O", 0.1633, 0.3158, 0.6346], ["O", 0.8264, 0.8943, 0.6763], ["O", 0.5989, 0.643, 0.8262], ["B", 0.257, 0.6413, 0.902], ["O", 0.9141, 0.399, 0.6721], ["O", 0.2801, 0.3994, 0.7015], ["O", 0.4531, 0.9138, 0.8508], ["O", 0.0114, 0.4985, 0.9645], ["O", 0.5079, 0.4912, 0.9649], ["B", 0.496, 0.3284, 0.7259], ["O", 0.8445, 0.8087, 0.785], ["N", 0.9985, 0.4532, 0.7436], ["O", 0.7111, 0.7283, 0.7155], ["O", 0.1497, 0.9327, 0.6738], ["B", 0.1073, 0.7454, 0.8151], ["O", 0.6567, 0.5536, 0.6776], ["O", 0.5305, 0.7668, 0.8747], ["O", 0.1581, 0.2895, 0.8747], ["O", 0.1734, 0.3128, 0.7894], ["B", 0.9916, 0.5343, 0.6594], ["O", 0.1741, 0.81, 0.9638], ["O", 0.1908, 0.0674, 0.8358], ["O", 0.2392, 0.1513, 0.7689], ["B", 0.9115, 0.281, 0.6585], ["O", 0.7373, 0.9777, 0.8924], ["N", 0.5527, 0.0056, 0.9636], ["N", 0.8384, 0.6864, 0.9622], ["O", 0.9004, 0.8359, 0.9187], ["B", 0.7555, 0.0617, 0.7254], ["O", 0.3648, 0.7274, 0.634], ["Sc", 0.8041, 0.6793, 0.8301], ["B", 0.2132, 0.3869, 0.7281], ["N", 0.3009, 0.1228, 0.6351], ["B", 0.6761, 0.5403, 0.7564], ["B", 0.9065, 0.8457, 0.8894], ["B", 0.661, 0.5711, 0.6483], ["B", 0.1709, 0.8558, 0.7499], ["O", 0.4075, 0.2685, 0.7012], ["O", 0.7486, 0.1779, 0.8124], ["O", 0.1853, 0.3187, 0.9644], ["B", 0.9616, 0.3096, 0.7376], ["B", 0.108, 0.239, 0.6593], ["O", 0.6852, 0.4871, 0.8519], ["B", 0.4614, 0.2647, 0.8878], ["B", 0.6784, 0.3757, 0.8669], ["O", 0.8265, 0.624, 0.7541], ["N", 0.3568, 0.729, 0.9635], ["O", 0.5263, 0.182, 0.8181], ["Sc", 0.4528, 0.609, 0.9392], ["O", 0.0301, 0.9573, 0.8766], ["O", 0.1873, 0.1815, 0.675], ["O", 0.9739, 0.6518, 0.8173], ["B", 0.2182, 0.0636, 0.6584], ["B", 0.6559, 0.2144, 0.8277], ["O", 0.6016, 0.6055, 0.9141], ["O", 0.0459, 0.8533, 0.7574], ["B", 0.8269, 0.9083, 0.6472], ["B", 0.6581, 0.5878, 0.7058], ["B", 0.4407, 0.8621, 0.6476], ["O", 0.7027, 0.1391, 0.9212], ["O", 0.3995, 0.1294, 0.8803], ["B", 0.936, 0.9399, 0.7991], ["O", 0.2175, 0.2247, 0.9208], ["N", 0.9469, 0.1816, 0.8452], ["B", 0.1396, 0.1764, 0.7821], ["O", 0.7127, 0.2808, 0.8546], ["O", 0.4562, 0.8692, 0.6775], ["B", 0.0791, 0.5895, 0.7435], ["O", 0.9609, 0.9834, 0.6335], ["O", 0.3063, 0.176, 0.964], ["N", 0.6037, 0.4779, 0.7288], ["O", 0.6967, 0.8495, 0.6325], ["B", 0.2499, 0.29, 0.8945], ["O", 0.5202, 0.8344, 0.9221], ["O", 0.0729, 0.281, 0.7315], ["O", 0.671, 0.3463, 0.9647], ["B", 0.6899, 0.1144, 0.9505], ["B", 0.552, 0.0004, 0.6904], ["B", 0.7934, 0.1166, 0.9037], ["O", 0.9761, 0.9597, 0.9638], ["B", 0.5722, 0.1378, 0.6475], ["B", 0.7824, 0.8656, 0.7044], ["O", 0.9315, 0.2186, 0.8975], ["B", 0.2413, 0.7466, 0.9493], ["O", 0.4675, 0.2337, 0.7482], ["O", 0.2342, 0.8454, 0.8117], ["Sc", 0.5695, 0.586, 0.8732], ["B", 0.2884, 0.4365, 0.7788], ["B", 0.0624, 0.9917, 0.8477], ["O", 0.5314, 0.5141, 0.6339], ["Sc", 0.6884, 0.5026, 0.9376], ["B", 0.9054, 0.7593, 0.7645], ["O", 0.8414, 0.2092, 0.6335], ["O", 0.0362, 0.6664, 0.6732], ["O", 0.8782, 0.5044, 0.9193], ["O", 0.0306, 0.5273, 0.6315], ["B", 0.851, 0.1814, 0.8288], ["O", 0.1518, 0.8113, 0.6317], ["O", 0.8212, 0.1982, 0.7364], ["B", 0.1115, 0.8025, 0.6598], ["O", 0.9897, 0.2261, 0.6724], ["B", 0.945, 0.5018, 0.9413]]}, "definitions": "The barrier for holes is the channel's valence edge less the insulator's, and that for electrons is the insulator's conduction edge less the channel's. By our own rule, the glass's valence edge passes over one filled level for every 20 anions, which in oxides usually puts it 0.2 to 0.7 eV under the highest, and with nitrogen can put it further. Its conduction edge passes over up to as many empty levels that are spread over fewer than ten atoms.", "run_times": ["r²SCAN and HSE06 on the channel's crystal (8 atoms): 8 s on 16 vCPUs (Intel Xeon).", "melt, quench and vibrations of the glass with PET-MAD, 6 runs (131 atoms): 1,774 to 3,692 s each on 4 vCPUs (AMD EPYC, Intel Xeon).", "r²SCAN relaxation of the glass in the DFT code, 6 runs (131 atoms): 337 to 833 s each on 16 vCPUs (AMD EPYC, Intel Xeon).", "levels of the glass in the DFT code, once with HSE06 and twice with dielectric-dependent PBE0, 6 runs (131 atoms): 321 to 393 s each on 16 vCPUs (AMD EPYC, Intel Xeon).", "melt and quench of the insulator on the channel with PET-MAD, 10 runs (301 atoms): 750 to 4,580 s each on 16 vCPUs (AMD EPYC, Intel Xeon).", "r²SCAN relaxation of the stack in the DFT code, 10 runs (397 atoms): 184 to 503 s each on 16 vCPUs (AMD EPYC, Intel Xeon)."]}